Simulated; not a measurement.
{"formula": "FeSnOS", "space_group": "P4/nmm", "property": "altermagnetism and spin splitting", "method": {"name": "r²SCAN", "program": "dft", "known_error": "Its classing of a given order agreed with a second analysis for all 137 antiferromagnets in our tests, so it is as sure as the calculated order and structure."}, "notes": ["These values belong to the calculated collinear order, which may well not be the real one, and another order would have others.", "The values leave out spin–orbit coupling.", "The remaining notes are on the crystal's structure and ground state.", "Without a U, r²SCAN can turn an insulating sulfide or selenide with moments into a metal, as r²SCAN did GaV₄S₈ in our tests, though most such metals had no gap in HSE06 either.", "r²SCAN can give a metal moments that are too large, or that the real one lacks, and can choose the wrong order."], "caution": "The crystal's structure or ground state is in some doubt; see the notes after the results.", "structure": {"origin_choice": 2, "cell": {"a": 4.033, "c": 8.596}, "sites": [["Fe", "2c", 0.25, 0.25, 0.018], ["Sn", "2c", 0.25, 0.25, 0.6667], ["O", "2a", 0.75, 0.25, 0], ["S", "2c", 0.25, 0.25, 0.3537]], "relaxed_in": "r²SCAN", "starting_structure": "a calculated one from the Open Quantum Materials Database"}, "values": {"is_altermagnet": false, "largest_spin_moment_within_a_sphere_μB": 3.39}, "ground_state": {"method": "r²SCAN", "program": "dft", "energy_above_hull_meV_per_atom": 189, "magnetic_order": "antiferromagnetic", "kind_of_order_is_decided_in_this_method": false}, "notes_on_the_results": {"notes": ["In the calculated order, spins are opposed in 1/4 of the Fe–Fe pairs at 2.87 Å and in half at 4.03 Å. The real crystal's pattern can be another.", "It isn't an altermagnet, since a translation takes one spin's atoms to the other's, which makes the two spins' bands the same at every k-point. None of the orders that were searched is one.", "The remaining notes are on the crystal's structure and ground state.", "The magnetic order is undecided, since the states that were compared may fill their orbitals differently.", "In its magnetic order, a distortion shifts atoms by up to 0.01 Å, which is averaged out in the structure that is given."]}}